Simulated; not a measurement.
{"material": "amorphous SiO₂/largely crystalline HfO₂ with an oxide layer of 50% Pb and 50% Ti", "family": "dipole layers between amorphous silica and largely crystalline hafnia", "design": {"dopant": "Ti", "codopant": "Pb", "share": 50}, "added_cations_1e14_per_cm2": {"Pb": 3.63, "Ti": 3.63}, "method": "Learned potentials made this structure. NEP89 quenched the two films, and PET-MAD relaxed them, and then, with every mass set to 25 u, melted the middle of the stack at 5000 K, held it at 3200 K for 4.5 ps, cooled it to 1400 K in 9 ps and then to 100 K, and relaxed it. r²SCAN at 500 eV (PAW, Γ point, dipole correction) then relaxed it for up to 12 steps, towards 0.12 eV/Å. Atoms tagged 0 stayed where the potentials put them, and those tagged 2 moved as one body. The undoped stacks' and crystalline oxides' values were calculated beforehand in the DFT code, with the same PAW files. A threshold shift is the vacuum step of a blank, which is the same stack with a layer of HfO₂, less this stack's.", "check_against_measurements": "This method missed its check: for six elements, differences between mean shifts were 0.32 V off, where 0.25 was allowed and predicting no change gives 0.44. That supports a large change's direction, and not its size. The other quantities are unchecked. No measured shift was compared for Pb. Measured with Ti alone, in other stacks: about +0.25 V for 1 nm of its oxide (Maeng et al., Applied Physics Letters 96, 082905, 2010).", "limits": "There is no silicon channel, gate metal or fixed charge, and the layer was put at the interface by hand. The potentials have no explicit long-range electrostatics. PET-MAD's energies favour large dipoles more than r²SCAN's do, so it probably exaggerates differences between layers. The slab's free faces can set its gap. The melt's height is fixed by an assumed volume for each oxide, which the added thickness mostly repeats.", "note": "This is one small glass. Its step scatters from glass to glass by 0.6 to 1.2 V, depending on the layer, so only the mean of many is a prediction. A state's shares are as the DFT code divides it among the atoms, and another division would give other shares.", "zero_of_the_shifts": "The blank only adds HfO₂ to HfO₂, which should shift nothing, yet its vacuum step lies 0.26 ± 0.05 V from that of the stack with no layer, for an unknown cause. So the zero of these shifts is unsure by about that much, and those from the blank were mostly more negative than the measured ones.", "threshold_shift_of_all_cells_V": {"mean": -0.456, "standard_error": 0.061, "cells": 127, "mean_from_the_stack_with_no_layer": -0.196}, "r2SCAN": {"vacuum_step_hafnia_less_silica_eV": -1.403, "slab_gap_eV": 3.156, "highest_filled_state_shares": {"O": 0.78, "Si": 0.02, "Hf": 0.02, "Ti": 0.01, "Pb": 0.17}, "lowest_empty_state_shares": {"O": 0.18, "Si": 0.0, "Hf": 0.04, "Ti": 0.78, "Pb": 0.0}, "threshold_shift_V": 0.655, "largest_force_left_eV_per_angstrom": 0.107, "dopants": {"Pb": {"effective_coordination_number": 3.59, "oxygen_bond_angstrom": 2.349, "share_of_its_oxygens_on_Si": 0.38, "share_of_its_oxygens_on_Hf": 0.54}, "Ti": {"effective_coordination_number": 4.21, "oxygen_bond_angstrom": 1.867, "share_of_its_oxygens_on_Si": 0.11, "share_of_its_oxygens_on_Hf": 0.84}}, "Si_O_Si_bridges": 45, "oxygens_on_one_Si": 6, "O_O_bonds": 0}, "structure_from_the_learned_potentials": {"cell_angstrom": [10.5, 10.5, 29.0], "elements": "O Si Si O Si Si O O O O O O O O Si Si O Si O O Si O Si O O O O O O O O O Si Si Si Si O Si O O O O O O O O O Si Si Si O O Si O Si Si Si O O Si O Si O O O O O O O O Si O O O O Hf O Hf Hf O O Hf O O Hf O O O O O O O O O Hf O O O O Hf Hf O Hf Hf Hf O O Hf O Hf O O Hf Hf Hf O Hf O Hf Hf O Hf O O O O O O O O O O O O Hf O O Hf O O Hf Hf O O Ti O O O O Ti Pb O Pb O Pb Pb O O O Ti O Ti O O", "tags": "00111101010010011110101010000111100000111001111110000100010111100000100121211221211121122222111212121221122221222221121211111112212111122221121211111111111111111111", "positions_angstrom": [[3.792, 8.636, 7.573], [7.759, 6.128, 5.84], [9.834, 1.226, 9.414], [5.825, 9.242, 12.14], [0.138, 8.685, 8.897], [2.265, 9.451, 10.816], [2.529, 9.743, 5.644], [4.144, 5.119, 9.836], [0.84, 8.974, 7.447], [9.674, 7.37, 8.902], [9.82, 1.981, 7.976], [0.315, 0.647, 5.956], [1.207, 8.453, 10.107], [5.934, 2.507, 5.55], [5.158, 8.145, 8.314], [5.776, 0.35, 11.781], [8.091, 3.431, 11.732], [3.225, 1.006, 8.964], [4.43, 0.971, 12.31], [5.305, 6.587, 7.932], [1.713, 1.789, 11.224], [7.894, 6.068, 7.451], [4.926, 5.287, 11.293], [7.062, 10.428, 5.504], [6.565, 3.042, 9.572], [6.581, 5.103, 5.392], [7.075, 1.338, 7.702], [5.059, 8.904, 5.267], [7.426, 7.683, 5.431], [5.124, 8.231, 9.895], [3.232, 8.649, 11.814], [6.045, 0.539, 10.192], [7.48, 4.115, 10.386], [0.003, 4.905, 5.979], [1.467, 10.311, 6.729], [2.9, 5.617, 5.773], [6.392, 8.9, 7.572], [5.436, 4.038, 5.857], [4.542, 4.297, 12.531], [4.791, 6.728, 12.01], [8.551, 1.303, 10.409], [0.161, 3.307, 5.826], [8.515, 2.015, 5.653], [6.491, 5.26, 10.9], [1.594, 0.185, 11.614], [0.398, 2.055, 10.31], [2.889, 2.084, 10.12], [8.413, 1.838, 11.942], [6.098, 1.597, 8.964], [7.073, 1.446, 6.083], [10.377, 5.223, 7.578], [4.625, 1.343, 8.281], [3.629, 8.592, 5.937], [8.706, 4.856, 9.61], [6.535, 8.962, 5.933], [9.963, 1.967, 6.356], [4.356, 5.309, 8.197], [4.563, 2.671, 14.688], [9.2, 5.596, 5.258], [4.424, 4.218, 14.183], [3.236, 10.073, 9.695], [4.764, 8.225, 11.466], [9.952, 10.122, 9.217], [1.372, 5.433, 5.305], [4.016, 4.548, 5.186], [2.956, 5.472, 7.399], [5.168, 4.098, 7.473], [2.117, 0.875, 7.802], [1.849, 2.62, 12.581], [3.246, 7.139, 5.365], [9.157, 5.873, 8.431], [7.069, 1.065, 12.541], [4.262, 7.48, 23.814], [0.11, 8.545, 16.35], [0.764, 10.294, 23.769], [6.028, 0.1, 19.612], [4.337, 9.174, 19.879], [0.764, 3.674, 22.279], [4.264, 8.926, 22.292], [4.547, 8.049, 16.745], [6.016, 5.089, 21.797], [2.45, 5.298, 19.663], [4.269, 1.213, 19.939], [1.168, 3.307, 15.982], [4.263, 3.673, 22.281], [7.719, 1.291, 19.897], [2.721, 4.136, 17.968], [6.016, 10.339, 21.807], [0.763, 5.039, 23.754], [7.761, 10.293, 23.768], [7.766, 5.04, 23.754], [2.514, 5.088, 21.798], [0.778, 6.486, 19.885], [9.451, 6.656, 18.216], [2.47, 0.117, 19.629], [7.761, 2.236, 23.81], [9.706, 3.629, 18.315], [7.761, 7.48, 23.813], [0.458, 0.783, 16.176], [6.012, 6.336, 23.384], [7.852, 7.784, 18.75], [4.261, 2.234, 23.812], [0.764, 8.927, 22.294], [0.628, 2.19, 17.602], [7.742, 2.796, 18.299], [2.514, 2.559, 21.997], [9.514, 7.813, 22.002], [7.763, 8.927, 22.293], [9.512, 10.339, 21.812], [5.972, 5.365, 19.706], [6.012, 7.812, 22.001], [2.513, 10.34, 21.81], [9.512, 6.334, 23.384], [9.512, 1.092, 23.393], [2.513, 6.335, 23.384], [0.728, 9.189, 20.141], [9.64, 5.158, 19.685], [0.763, 2.236, 23.809], [9.421, 0.185, 19.764], [6.013, 1.088, 23.391], [5.418, 10.373, 15.085], [0.676, 7.922, 18.41], [4.218, 6.487, 19.658], [9.112, 1.231, 17.771], [0.861, 4.017, 20.205], [7.808, 4.082, 16.535], [7.693, 3.951, 19.985], [9.512, 2.56, 21.998], [4.267, 10.292, 23.766], [3.052, 4.905, 14.748], [4.264, 5.039, 23.754], [2.355, 6.683, 17.933], [7.714, 9.221, 20.222], [0.657, 1.181, 19.519], [6.274, 8.9, 16.069], [9.514, 5.088, 21.797], [6.011, 2.56, 21.998], [7.762, 3.675, 22.28], [2.514, 7.814, 22.002], [5.785, 4.131, 18.028], [4.244, 2.676, 18.515], [2.513, 1.09, 23.392], [5.965, 1.583, 18.036], [0.763, 7.48, 23.813], [6.618, 5.378, 16.468], [9.522, 1.71, 13.07], [7.757, 6.438, 20.186], [2.622, 1.516, 18.025], [2.381, 9.176, 18.21], [3.816, 7.91, 18.349], [6.724, 1.651, 14.929], [6.558, 9.357, 17.987], [3.311, 0.79, 14.181], [6.373, 6.552, 18.073], [9.631, 7.159, 14.951], [0.175, 3.513, 13.682], [9.415, 9.257, 18.321], [5.62, 5.014, 14.988], [7.378, 7.1, 15.853], [9.629, 10.139, 16.551], [8.123, 9.88, 15.589], [2.013, 4.92, 16.271], [0.606, 5.872, 15.942], [4.247, 3.933, 20.142]]}, "structure_after_r2SCAN": {"cell_angstrom": [10.5, 10.5, 29.0], "elements": "O Si Si O Si Si O O O O O O O O Si Si O Si O O Si O Si O O O O O O O O O Si Si Si Si O Si O O O O O O O O O Si Si Si O O Si O Si Si Si O O Si O Si O O O O O O O O Si O O O O Hf O Hf Hf O O Hf O O Hf O O O O O O O O O Hf O O O O Hf Hf O Hf Hf Hf O O Hf O Hf O O Hf Hf Hf O Hf O Hf Hf O Hf O O O O O O O O O O O O Hf O O Hf O O Hf Hf O O Ti O O O O Ti Pb O Pb O Pb Pb O O O Ti O Ti O O", "tags": "00111101010010011110101010000111100000111001111110000100010111100000100121211221211121122222111212121221122221222221121211111112212111122221121211111111111111111111", "positions_angstrom": [[3.792, 8.636, 7.573], [7.759, 6.128, 5.84], [9.828, 1.229, 9.401], [5.762, 9.273, 12.195], [0.132, 8.69, 8.896], [2.258, 9.476, 10.82], [2.529, 9.743, 5.644], [4.093, 5.138, 9.802], [0.84, 8.974, 7.447], [9.673, 7.369, 8.915], [9.82, 1.981, 7.976], [0.315, 0.647, 5.956], [1.184, 8.479, 10.127], [5.934, 2.507, 5.55], [5.158, 8.145, 8.314], [5.737, 0.392, 11.757], [7.998, 3.451, 11.703], [3.225, 1.015, 8.955], [4.411, 1.094, 12.22], [5.305, 6.587, 7.932], [1.725, 1.824, 11.192], [7.894, 6.068, 7.451], [4.941, 5.307, 11.194], [7.062, 10.428, 5.504], [6.518, 3.036, 9.558], [6.581, 5.103, 5.392], [7.075, 1.338, 7.702], [5.059, 8.904, 5.267], [7.426, 7.683, 5.431], [5.126, 8.257, 9.899], [3.207, 8.635, 11.802], [6.044, 0.484, 10.158], [7.45, 4.12, 10.331], [0.003, 4.905, 5.979], [1.467, 10.311, 6.729], [2.9, 5.617, 5.773], [6.392, 8.9, 7.572], [5.436, 4.038, 5.857], [4.578, 4.218, 12.339], [4.804, 6.72, 11.968], [8.528, 1.353, 10.346], [0.161, 3.307, 5.826], [8.515, 2.015, 5.653], [6.492, 5.329, 10.751], [1.61, 0.222, 11.621], [0.393, 2.048, 10.295], [2.876, 2.117, 10.072], [8.389, 1.863, 11.887], [6.096, 1.575, 8.962], [7.073, 1.446, 6.083], [10.377, 5.223, 7.578], [4.625, 1.343, 8.281], [3.629, 8.592, 5.937], [8.715, 4.825, 9.582], [6.535, 8.962, 5.933], [9.963, 1.967, 6.356], [4.356, 5.309, 8.197], [4.408, 3.156, 14.858], [9.2, 5.596, 5.258], [4.46, 4.52, 13.954], [3.225, 10.085, 9.694], [4.743, 8.23, 11.466], [9.935, 10.121, 9.216], [1.372, 5.433, 5.305], [4.016, 4.548, 5.186], [2.956, 5.472, 7.399], [5.168, 4.098, 7.473], [2.117, 0.875, 7.802], [1.854, 2.712, 12.506], [3.246, 7.139, 5.365], [9.157, 5.873, 8.431], [7.08, 1.047, 12.446], [4.428, 7.996, 22.966], [0.275, 9.131, 15.477], [0.93, 10.811, 22.921], [6.194, 0.597, 18.756], [4.463, 9.682, 19.043], [0.93, 4.191, 21.431], [4.43, 9.442, 21.444], [4.702, 8.351, 15.895], [6.182, 5.606, 20.95], [2.609, 5.767, 18.832], [4.453, 1.732, 19.015], [1.157, 3.95, 15.296], [4.429, 4.19, 21.434], [7.876, 1.797, 19.082], [2.774, 4.57, 17.189], [6.182, 10.856, 20.96], [0.929, 5.556, 22.906], [7.927, 10.81, 22.921], [7.932, 5.557, 22.906], [2.68, 5.604, 20.95], [0.965, 7.013, 19.036], [9.632, 7.172, 17.374], [2.669, 0.603, 18.771], [7.927, 2.752, 22.962], [9.861, 4.154, 17.586], [7.927, 7.997, 22.965], [0.67, 1.358, 15.431], [6.179, 6.852, 22.536], [8.037, 8.295, 17.925], [4.428, 2.75, 22.964], [0.93, 9.444, 21.447], [0.819, 2.747, 16.884], [7.94, 3.317, 17.539], [2.68, 3.076, 21.149], [9.68, 8.33, 21.155], [7.93, 9.443, 21.445], [9.678, 10.856, 20.965], [6.145, 5.848, 18.862], [6.179, 8.329, 21.153], [2.679, 10.857, 20.962], [9.679, 6.851, 22.536], [9.678, 1.609, 22.545], [2.679, 6.852, 22.536], [0.894, 9.695, 19.277], [9.81, 5.716, 18.874], [0.93, 2.752, 22.961], [9.597, 0.701, 18.926], [6.179, 1.605, 22.543], [5.407, 10.862, 14.742], [0.821, 8.451, 17.552], [4.376, 6.981, 18.744], [9.307, 1.762, 16.989], [1.03, 4.531, 19.377], [8.107, 4.542, 15.761], [7.854, 4.477, 19.202], [9.678, 3.077, 21.151], [4.434, 10.808, 22.918], [3.213, 5.502, 14.24], [4.43, 5.556, 22.907], [2.439, 7.124, 17.018], [7.904, 9.742, 19.377], [0.851, 1.691, 18.751], [6.403, 9.294, 15.259], [9.68, 5.604, 20.949], [6.178, 3.077, 21.15], [7.928, 4.192, 21.432], [2.68, 8.33, 21.154], [6.043, 4.581, 17.229], [4.399, 3.18, 17.544], [2.679, 1.607, 22.544], [6.181, 2.042, 17.163], [0.93, 7.997, 22.965], [6.947, 5.858, 15.674], [9.529, 1.806, 12.985], [7.934, 6.966, 19.364], [2.784, 1.954, 17.159], [2.555, 9.651, 17.332], [3.969, 8.378, 17.488], [6.679, 2.139, 14.648], [6.638, 9.749, 17.196], [3.191, 1.109, 14.132], [6.616, 7.009, 17.23], [9.763, 7.863, 13.925], [0.079, 3.826, 13.254], [9.586, 9.783, 17.463], [5.805, 5.314, 14.394], [7.626, 7.524, 14.954], [9.8, 10.699, 15.705], [8.192, 10.342, 14.913], [1.992, 5.608, 15.565], [0.645, 6.485, 14.907], [4.42, 4.434, 19.256]]}, "run_times": ["melt and quench of 2 cells with the learned potential PET-MAD, 64 runs (164 atoms): 3,334 to 6,077 s each on 4 vCPUs (AMD EPYC).", "r²SCAN relaxation, 127 runs (164 atoms): 115 to 1,108 s each on 16 vCPUs (AMD EPYC, Intel Xeon).", "HSE06 single point, 4 runs (164 atoms): 477 to 693 s each on 16 vCPUs (AMD EPYC)."]}